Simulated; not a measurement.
{"formula": "Zr2SeS3", "space_group": "Pmn2_1", "property": "electric field gradients and quadrupole couplings", "method": {"name": "r²SCAN+rVV10", "program": "dft", "known_error": "In our tests on 74 crystals, 83 quadrupole couplings of various elements lay typically 10% from the measured ones, and within 25% four times in five, though small ones can be far off."}, "notes": ["The gradients are for atoms at rest. Vzz is the tensor's principal value of largest size. A coupling is the size of eQVzz/h, for the isotope's tabulated quadrupole moment Q (Stone, IAEA, INDC(NDS)-0833, 2021). A site's number counts its element's sites in the structure's order."], "caution": "Some of these results are doubtful; see the notes after them.", "values": {"sites": {"Zr1": {"Vzz_1e21_V_per_m2": -1.21, "asymmetry": 0.82, "isotope": "91Zr", "quadrupole_coupling_size_MHz": 5.16, "highest_NQR_line_MHz": 1.4}, "Zr2": {"Vzz_1e21_V_per_m2": 0.97, "asymmetry": 0.17, "isotope": "91Zr", "quadrupole_coupling_size_MHz": 4.14, "highest_NQR_line_MHz": 1.24}, "Se": {"Vzz_1e21_V_per_m2": 0.76, "asymmetry": 0.45}, "S1": {"Vzz_1e21_V_per_m2": 0.52, "asymmetry": 0.75, "Vzz_axis": "at 48° to its shortest bond (to Zr)", "isotope": "33S", "quadrupole_coupling_size_MHz": 0.868, "highest_NQR_line_MHz": 0.474}, "S2": {"Vzz_1e21_V_per_m2": -0.43, "asymmetry": 0.81, "Vzz_axis": "at 89° to its shortest bond (to Zr)", "isotope": "33S", "quadrupole_coupling_size_MHz": 0.729, "highest_NQR_line_MHz": 0.402}, "S3": {"Vzz_1e21_V_per_m2": -0.46, "asymmetry": 0.65, "Vzz_axis": "along c", "isotope": "33S", "quadrupole_coupling_size_MHz": 0.78, "highest_NQR_line_MHz": 0.416}}}, "structure": {"cell": {"a": 3.703, "b": 6.414, "c": 12.077}, "sites": [["Zr", "2a", 0, 0.0809, 0], ["Zr", "2a", 0, 0.4149, 0.4979], ["Se", "2a", 0, 0.7504, 0.3647], ["S", "2a", 0, 0.0827, 0.6166], ["S", "2a", 0, 0.4153, 0.1155], ["S", "2a", 0, 0.7496, 0.8797]], "relaxed_in": "r²SCAN+rVV10", "starting_structure": "a calculated one from the Open Quantum Materials Database"}, "ground_state": {"method": "r²SCAN+rVV10", "program": "dft", "energy_above_hull_meV_per_atom": 6, "magnetic_order": "none"}, "notes_on_the_results": {"notes": ["By Löwdin's projections, S1's p orbital along the axis of Vzz holds 1.54 electrons, and the two across it 1.55 each on average; S2's p orbital along the axis of Vzz holds 1.56 electrons, and the two across it 1.54 each on average; S3's p orbital along the axis of Vzz holds 1.57 electrons, and the two across it 1.54 each on average. These counts move charge from anions to cations, so they compare only between sites with like neighbours, and to about 0.03 electron. In our tests an imbalance of under 0.2 electron followed the gradient poorly.", "Where the asymmetry is near 1, Vzz's sign and axis say little.", "The remaining notes are on the crystal's structure and ground state.", "At its size, the gap in r²SCAN+rVV10 is typically 20 to 40% too narrow, by our tests, and can be under half the real one."]}, "run_times": {"this_property": ["r²SCAN+rVV10 single point with electric field gradients (12 atoms, 150 k-points): 29 s on 4 vCPUs (AMD EPYC).", "r²SCAN+rVV10 single point (12 atoms, 150 k-points): 42 s on 4 vCPUs (AMD EPYC).", "Together these used 4.7 vCPU-minutes."]}}